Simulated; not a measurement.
{"formula": "Na2Ca3B5O8(SO4)2(OH)2Cl", "space_group": "C2/c", "property": "point defect", "of": {"defect": "Mg on Na's site"}, "method": {"name": "r²SCAN supercell at one k-point, searched from several starting structures in PBEsol, corrected for its size, and set against HSE06's band edges", "program": "VASP 6.6.1, with our DFT code for the band edges and the permittivity, and pydefect 0.10.1 for the correction"}, "notes": ["Charges from +1 to −1 were calculated, in a supercell of 198 atoms whose images lie 10.1 Å apart. There, at one mean-value k-point, away from Γ, VASP relaxed eleven defect structures with PBEsol, and then, with r²SCAN, the best at each charge that the defect held. A relaxation stops, often at its first step in the second functional, once it is predicted to gain under 4 meV more in the first or 8 meV in the second, and that gain is counted. One that runs out of steps may have up to 50 meV left. The size correction (after Kumagai and Oba) uses a static permittivity of 6.8 to 7.9 by axis.", "The remaining notes are on the crystal's structure and ground state.", "The gap in r²SCAN is typically 20 to 30% too narrow, by our tests."], "caution": "Some of these results are doubtful; see the notes after them.", "values": {"host_band_gap_eV": 7.51, "stable_charges": [1, 0, -1], "transition_levels": [{"charges": "+1/0", "above_valence_band_eV": 6.42, "below_conduction_band_eV": 1.09}, {"charges": "0/-1", "above_valence_band_eV": 6.77, "below_conduction_band_eV": 0.74}], "formation_energy_with_fermi_level_at_valence_band_top_eV": {"+1": -2.0, "0": 4.42, "-1": 11.19}, "formation_energy_with_fermi_level_in_mid_gap_eV": 1.76, "growth_for_these_energies": {"favours_the_defect": "most", "chemical_potentials_from_elements_at_0_K_eV": {"Mg": -4.48, "Na": -2.56}, "in_equilibrium_with": ["H₂ gas at 1000 K and 1 bar", "solid NaCl from the Materials Project", "solid CaSO₄ from the Materials Project", "solid Ca₂B₈O₁₃(OH)₂ from the Materials Project", "solid Na₂Ca(SO₄)₂ from the Materials Project", "solid Ca₂B₆O₁₁ from the Materials Project", "solid Mg₂[B₂O₄(OH)](OH) from the Materials Project"]}, "unpaired_electrons": {"+1": 0, "0": 1, "-1": 0}, "capture_of_a_carrier": {"charge_before": 0, "captures": "hole", "zero_phonon_line_eV": 6.42, "relaxation_energy_eV": 1.78, "mean_phonon_energy_meV": 59, "huang_rhys_factor": null, "classical_barrier_to_nonradiative_capture_eV": 3.02, "emission_peak_if_radiative_eV": 4.64, "emission_width_at_300_K_eV": 0.84}}, "structure": {"cell": {"a": 10.088, "b": 7.825, "c": 18.704, "beta": 92.82}, "sites": [["Na", "8f", 0.157, 0.2775, 0.0764], ["Ca", "4e", 0, 0.3928, 0.25], ["Ca", "8f", 0.0879, 0.2595, 0.5975], ["H", "8f", 0.1523, 0.0551, 0.423], ["B", "4e", 0, 0.8067, 0.25], ["B", "8f", 0.1658, 0.0137, 0.8175], ["B", "8f", 0.2397, 0.2694, 0.7496], ["S", "8f", 0.1376, 0.477, 0.4223], ["Cl", "4a", 0, 0, 0], ["O", "8f", 0.0128, 0.4548, 0.3759], ["O", "8f", 0.0397, 0.1017, 0.8151], ["O", "8f", 0.1105, 0.3114, 0.7297], ["O", "8f", 0.1352, 0.345, 0.9499], ["O", "8f", 0.1383, 0.3542, 0.4809], ["O", "8f", 0.154, 0.1425, 0.2725], ["O", "8f", 0.22, 0.0338, 0.3891], ["O", "8f", 0.2291, 0.3709, 0.2096], ["O", "8f", 0.2471, 0.0446, 0.6223]], "relaxed_in": "r²SCAN", "starting_structure": "a calculated one from the Materials Project"}, "ground_state": {"method": "r²SCAN", "program": "our DFT code", "energy_above_hull_meV_per_atom": 0, "magnetic_order": "none"}, "notes_on_the_results": {"notes": ["Aligned by the mean electrostatic potential, HSE06's valence-band top lies 0.85 eV below r²SCAN's, and its conduction-band bottom 0.30 eV above r²SCAN's, whose gap is 6.36 eV with the supercell's settings. Unless it is said below, a deep level stays put while those edges move, so its depth changes by that edge's shift.", "At a charge of +1, it has 5 O at 2.07 to 2.35 Å, 1 Cl at 2.61 Å and 1 H at 2.67 Å, where Na had 6 O at 2.38 to 2.80 Å, 1 H at 2.90 Å and 1 Cl at 3.01 Å (of which 1 O is now 3.17 Å away), and lies 0.3 Å off the site. At a charge of 0, with one unpaired electron and 45% of the atoms' spin on one Mg, it has 5 O at 2.09 to 2.60 Å and 1 H at 2.66 Å, where Na had 6 O at 2.38 to 2.80 Å, 1 H at 2.90 Å and 1 Cl at 3.01 Å (of which 1 Cl is now 3.54 Å away and 1 O is now 3.19 Å away). At a charge of −1, it has 5 O at 2.45 to 2.86 Å and 2 H at 2.96 Å, where Na had 6 O at 2.38 to 2.80 Å, 1 H at 2.90 Å and 1 Cl at 3.01 Å (of which 1 Cl is now 3.53 Å away and 1 O is now 3.01 Å away), and lies 0.4 Å off the site.", "At a charge of 0 the defect can capture a hole from the valence-band top, which frees 6.42 eV. The atoms then move, by 7.6 amu^½ Å in mass-weighted distance, and give 1.78 eV to phonons, so the emission peaks at 4.64 eV. Of that relaxation, 0.35 eV is the correction for the cell's size, mostly for the ions' polarisation beyond it. The motion and its forces are only those within the cell. By the forces that set off that motion, the phonons' mean energy is 59 meV, and so the Huang–Rhys factor is 30. That makes the band 0.76 eV wide at half its height in the cold, and 0.84 eV at 300 K. The two states' parabolas cross 3.0 eV up, which is the classical barrier to capture without light. Any error in HSE06's gap passes into these energies. Stiff modes rule the phonons' mean energy, and far softer ones the atoms' motion, so that Huang–Rhys factor can't be trusted. The hole is taken from its band's edge, though by this method it first traps itself in this crystal, by 1.17 eV, which would lower the zero-phonon line by as much. In our tests in GaN, this method's emission peaks were 0.15 to 0.9 eV too low.", "Cl₂, H₂ and O₂ are taken as no richer than at 1000 K and 1 bar, and all else is at 0 K. With the Fermi level less than 2.00 eV above the valence-band top its energy is below zero, so it would form until it had pushed the Fermi level back.", "By this method, the last electron at a charge of −1 is bound hardly more deeply, if at all, than one that traps itself in the perfect crystal, which gains 1.09 eV with its self-interaction avoided. So it may belong or pass to the host, and that charge may not be stable. Only the nearest neighbours are listed, so longer bonds may be left out. HSE06 often makes so wide a gap too narrow, by a few tenths of an eV or, in the widest, by over 2 eV, so levels may lie further from one edge or both than is given, and one just inside the true gap may be missed. The edges' error also passes into the formation energies of charged states, and of those with a shallow or localised carrier."], "on_the_method": {"known_error": "Twenty donors' levels were 0.15 eV from measured ones on average, but the seven deeper than 0.1 eV were 0.4 off and the worst 1.4; formation energies were 0.5 eV off for Schottky and Frenkel pairs, nearly all in halides, and a like calculation of neutral oxygen vacancies was 0.8 eV off."}}, "run_times": {"this_property": ["Our DFT code, r²SCAN single point (66 atoms, 16 k-points): 10 s on 16 vCPUs (AMD EPYC).", "Our DFT code, HSE06 single point with band energies (66 atoms, 9 k-points, bands at 1 k-point): 3.3 min on 16 vCPUs (AMD EPYC).", "Our DFT code, r²SCAN single point with band energies (66 atoms, 30 k-points, bands at 4 k-points): 13 s on 16 vCPUs (AMD EPYC).", "Our DFT code, r²SCAN DFPT Γ-point phonons, permittivity and Born charges with their ground state (66 atoms, 16 k-points, further k-points of its own for the field's response): 4.1 min on 16 vCPUs (AMD EPYC).", "pydefect, finite-size charge corrections, 12 runs: 2 to 5 s each on 4 vCPUs (AMD EPYC), summing to 43 s.", "Its runs, timed or not, include those on the perfect crystal, and any on an element, but not those behind its hull of competing phases."]}}